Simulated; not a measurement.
{"formula": "ScF3", "space_group": "Pm-3m", "property": "the electronic and static permittivities, Born charges and optical vibrations at Γ", "method": {"name": "the dielectric response, starting from the crystal as relaxed in r²SCAN+D3", "program": "our DFT code", "run_in": "r²SCAN+D3", "as_run": ["Our DFT code calculated the response to a field and the vibrations at Γ by perturbation theory in r²SCAN+D3, for the relaxed crystal."], "by_quantity": ["birefringence: r²SCAN+D3, of the electrons alone, at long wavelengths; in size", "refractive index: r²SCAN+D3, of the electrons alone, at long wavelengths"], "in_general": "Perturbation theory gives the electronic permittivity and, except in most magnets, the Born charges. Where it can't take the ground state's functional, another stands in. Harmonic vibrations give the ions' part. Against measurements, r²SCAN's electronic permittivity was typically 5% off (HSE06's 2%), at worst 31% high or 66% low, and the top frequency 3%. Across 120 crystals, r²SCAN's static permittivity was typically 4% off below 20, and 21% above. Our DFT code gives the electrons' response and force constants. A repeat uses VASP. Our own scripts take slopes where runs give only forces or Berry phases, impose symmetry and sum rules, find the modes, and apply Gonze and Lee's formulas."}, "notes": ["Our DFT code calculated the response to a field and the vibrations at Γ by perturbation theory in r²SCAN+D3, for the relaxed crystal."], "structure": {"cell": {"a": 4.024}, "sites": [["Sc", "1a", 0, 0, 0], ["F", "3d", 0.5, 0, 0]], "relaxed_in": "r²SCAN+D3", "starting_structure": "a measured one from the Crystallography Open Database"}, "values": {"electronic_permittivity": 2.12, "static_permittivity": 7.4, "refractive_index": 1.457, "birefringence": 0, "lowest_optical_vibration_at_Γ_in_cm⁻¹": 132, "highest_vibration_at_Γ_without_the_longitudinal_shift_in_cm⁻¹": 474, "highest_vibration_at_Γ_with_the_longitudinal_shift_in_cm⁻¹": 678}, "notes_on_the_results": {"notes": ["Electronic permittivity ε∞, with the ions held: 2.12. Well below the gap and above the vibrations, the mean gives a refractive index of 1.457.", "Born charges in e, as means over directions: Sc +3.90, F −1.30 (principal values −2.59, −0.66 and −0.66).", "Static permittivity, with the ions free and the cell held: 7.39. Of the 5.27 that the ions add to the mean, 3.38 comes from the vibration at 197 cm⁻¹ (kinetic energy 63% F and 37% Sc) and 1.89 from that at 474 cm⁻¹ (81% F and 19% Sc). The polar vibrations' mean frequency, weighted by what each adds and taken over inverse squares, is 235 cm⁻¹.", "Optical vibrations at Γ, without the longitudinal shift, in cm⁻¹: 132 (×3), 197* (×3), 474* (×3). Those marked * are infrared-active. The lowest one's kinetic energy is 100% F, and the highest one's 81% F and 19% Sc. With the field that a long polar wave brings, the highest frequency in any direction is 678 cm⁻¹, and that vibration's kinetic energy is 64% F and 36% Sc."]}, "run_times": {"this_calculation": ["Our DFT code, r²SCAN+D3 DFPT Γ-point phonons, permittivity and Born charges with their ground state (4 atoms, 128 k-points): 19 s on 4 vCPUs (Intel Xeon)."]}}